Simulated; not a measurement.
{"formula": "Mn0.5Y0.5CoGe", "space_group": "Pnma", "property": "random alloy", "of": {"alloy": "Mn1-xYxCoGe", "x": 0.5}, "method": {"name": "r²SCAN on a special quasirandom cell of 48 atoms, at 0 K and without the entropy of mixing", "program": "The DFT code, and icet 4.0 for the arrangement", "known_error": "We have no test on such alloys, and in our tests on eight alloys of two metals, the mixing energy missed the measured or fitted one by 17 meV per atom on average, and by 48 in Cu–Au."}, "notes": ["In our tests on metals, r²SCAN made strong magnets' moments 14% too large on average, and gave moments to many that have no magnetic order, which can also shift a mixing energy.", "r²SCAN puts the magnetic metals Cr, Fe and Co too low in energy beside many of their compounds, so one that has been made can seem unstable, most of all where that element is among its competing phases. In our tests, the formation energies of CoSb, Co₂P, Zr₂Co, HfCo₂, FeGe, FeSi and Cr₃Si lay about 0.1 to 0.2 eV per atom above measured ones, but those of Pt's alloys with Cr or Fe (CrPt₃, FePt, FePt₃ and Fe₃Pt) lay about as far below."], "values": {"mixing_energy_meV_per_atom": 62.0, "interaction_parameter_eV_per_shared_site": 0.744, "formation_energy_eV_per_atom": -0.365, "net_spin_moment_μB_per_atom": null, "mean_sizes_of_spin_moments_in_atomic_spheres_μB": {"Mn": 3.83, "Y": 0.05, "Co": 0.9}, "density_g_per_cm3": 7.21, "volume_Å3_per_atom": 15.62, "volume_above_vegards_law_percent": 2.1}, "structure": {"cell": {"a": 6.63, "b": 4.092, "c": 6.91}, "sites": [[{"Mn": 0.5, "Y": 0.5}, "4c", -0.0146, 0.25, 0.1977], ["Co", "4c", 0.1496, 0.25, 0.5584], ["Ge", "4c", 0.2925, 0.25, 0.8881]], "relaxed_in": "r²SCAN", "starting_structure": "one between the relaxed MnCoGe and YCoGe, both begun in the structure of MnCoGe, which is a calculated one from the Materials Project"}, "ground_state": {"method": "r²SCAN", "program": "dft", "energy_above_hull_meV_per_atom": 142}, "notes_on_the_results": {"notes": ["Among measured and predicted phases the hull is of Co2MnGe (Fm-3m) and YGe (Cmcm), and lies 80 meV per atom below the end members in this structure, from which the mixing energy is taken.", "The mixing energy takes the end members on the cell's own k-points, and would be 61.9 meV per atom with them on their usual meshes. In our tests on small cells of metals, the k-points left errors of up to 4 meV per atom in the mixing energy.", "The cell's spins were started in the antiferromagnetic order that was found for YCoGe. Another cell, which was started in MnCoGe's order, gave a mixing energy of 65.5 meV per atom, at x = 0.5. No other start was tried, so a lower state may exist, and a real alloy's spins may be disordered. The mixing energy is taken from each end member's own lowest state, which for MnCoGe is ferromagnetic.", "YCoGe has no spin on some or all of the sites of Mn, whose spins were started all parallel, which needn't be their own order.", "Of its spins, 5 of the 16 on Co ended reversed.", "The cell's net moment of 0.70 μB per atom doesn't count as a value, since it depends on how this one arrangement shares the atoms between the two directions of spin.", "The structure is the supercell's average, in MnCoGe's symmetry, and the atoms lie up to 0.40 Å from its sites. A learned potential took the relaxation's first steps, and DFT finished it.", "The formation energy is relative to antiferromagnetic δ-Mn (lower in r²SCAN than its usual form), hcp Y (ferromagnetic in r²SCAN, unlike the real metal; the moments lower that metal by about 40 meV per Y atom), ferromagnetic fcc Co (lower in r²SCAN than its usual form) and diamond Ge."]}, "run_times": {"this_property": ["r²SCAN single point, 14 runs (spin-polarised): from 12 s (12 atoms, 60 k-points) to 1.9 min (24 atoms, 288 k-points) on 4 vCPUs, summing to 12 min.", "r²SCAN relaxation, 2 runs (12 atoms, 240 k-points, spin-polarised): 68 s (8 steps) and 1.8 min (6 steps) on 4 vCPUs (Intel Xeon).", "r²SCAN relaxation, 2 runs (24 atoms, 120 k-points, spin-polarised, 7 steps): 5 s each on one H100 GPU.", "r²SCAN single point, 5 runs (spin-polarised, light settings): from 1.7 min (12 atoms, 280 k-points) to 5.8 min (24 atoms, 160 k-points) on 4 vCPUs, summing to 15 min.", "r²SCAN single point, 2 runs (spin-polarised, light settings): 71 s (12 atoms, 280 k-points) and 3.3 min (24 atoms, 160 k-points) on 16 vCPUs (AMD EPYC).", "r²SCAN single point, with its SCF unconverged (12 atoms, 280 k-points, spin-polarised, light settings): 3.5 min on 4 vCPUs (AMD EPYC 9R45).", "r²SCAN single point with band energies, 2 runs (12 atoms, 540 k-points, spin-polarised): 18 s (bands at 7 k-points) and 26 s (bands at 256 k-points) on 16 vCPUs (AMD EPYC).", "r²SCAN single point with band energies (12 atoms, 540 k-points, bands at 9 k-points, spin-polarised): 36 s on 4 vCPUs (AMD EPYC 9R45).", "The learned potential PET-OMat, first guess at the structure, which DFT may not use (12 atoms): 13 s on 4 vCPUs (AMD EPYC).", "r²SCAN single point, 3 runs (12 atoms): from 22 s (224 k-points, light settings) to 51 s (54 k-points, spin-polarised) on 4 vCPUs (Intel Xeon), summing to 97 s.", "r²SCAN single point, 34 runs (spin-polarised): from 12 s (12 atoms, 224 k-points, light settings) to 15 min (60 atoms, 120 k-points) on 16 vCPUs, summing to 45 min.", "r²SCAN relaxation, 9 runs (spin-polarised): from 14 s (12 atoms, 72 k-points, 2 steps) to 28 min (48 atoms, 4×4×4 k-mesh, 7 steps) on 16 vCPUs (Intel Xeon), summing to 52 min.", "r²SCAN single point with band energies (24 atoms, 216 k-points, bands at 180 k-points, spin-polarised): 92 s on 16 vCPUs (AMD EPYC).", "The learned potential PET-OMat, relaxations of the shaken end members, with the choice of their supercell, 2 runs: 21 s (60 atoms) and 21 s (48 atoms) on 4 vCPUs (AMD EPYC).", "icet and the learned potential PET-OMat, search for a special quasirandom structure, and its relaxation to start DFT from, 2 runs: 32 s (48 atoms) and 36 s (60 atoms) on 4 vCPUs (AMD EPYC).", "Together these used 30 vCPU-hours and 10 s of an H100.", "Its runs, timed or not, include those on its pure end members."]}}